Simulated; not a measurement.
{"formula": "PbAlO(BO3)", "space_group": "Pnma", "property": "the elastic constants, and the bulk, shear and Young's moduli, in HSE06", "method": {"name": "small strains in HSE06, starting from the crystal as relaxed in HSE06", "program": "dft", "run_in": "HSE06", "as_run": ["The DFT code strained the relaxed crystal in HSE06. Its stresses are corrected for a coarse k-mesh by runs of r²SCAN."], "by_quantity": ["bulk modulus: HSE06, Hill's mean"], "in_general": "The crystal is relaxed in HSE06, with D3 dispersion if its ground state is in HSE06+D3 or has layers, chains or molecules, and strained slightly along each independent direction, in its magnetic order. Each cell's atoms are relaxed on a coarse k-mesh, and r²SCAN's change of stress on a fine one corrects for that, except in magnetic, correlated or nearly gapless insulators. The moduli are Hill's means at 0 K. The DFT code relaxes the crystal and each strained cell's atoms, and gives the stresses. Our own scripts combine them and fit the constants."}, "notes": ["The DFT code strained the relaxed crystal in HSE06. Its stresses are corrected for a coarse k-mesh by runs of r²SCAN."], "caution": "Some of these results are doubtful; see the notes after them.", "structure": {"cell": {"a": 7.133, "b": 5.749, "c": 7.986}, "sites": [["Pb", "4c", 0.0786, 0.25, 0.362], ["Al", "4a", 0, 0, 0], ["B", "4c", 0.2705, 0.25, 0.7567], ["O", "4c", 0.1618, 0.25, 0.8986], ["O", "4c", 0.4056, 0.25, 0.3871], ["O", "8d", 0.1723, 0.5444, 0.1843]], "relaxed_in": "HSE06", "starting_structure": "a measured one from the Crystallography Open Database"}, "values": {"bulk_modulus_in_HSE06_in_GPa": 83, "shear_modulus_in_HSE06_in_GPa": 52, "Young's_modulus_in_HSE06_in_GPa": 130}, "notes_on_the_results": {"notes": ["Elastic constants in GPa (atoms relaxed under strains of about 1%, x along a and y in the plane of a and b): C₁₁ = 83.7, C₁₂ = 36.0, C₁₃ = 77.7, C₂₂ = 238, C₂₃ = 66.2, C₃₃ = 141, C₄₄ = 87.0, C₅₅ = 75.9, C₆₆ = 60.9.", "A polycrystal, by Hill's mean: bulk modulus 83.0 GPa, shear modulus 52.2 GPa, Young's modulus 130 GPa, Poisson's ratio 0.24. The crystal is so anisotropic that the mean is only a rough guide, since Reuss's and Voigt's bounds put the shear modulus between 40.9 and 63.6 GPa.", "Held at HSE06's lattice and not its own, and with its atoms relaxed, r²SCAN gives a bulk modulus of 84.5 GPa and a shear modulus of 52.4 GPa."]}, "run_times": {"this_calculation": ["r²SCAN relaxation in a fixed cell for the elastic constants, 7 runs (28 atoms, 72 k-points): from 15 s to 45 s (both of those: 6 steps) on 16 vCPUs, summing to 3.5 min.", "HSE06 relaxation in a fixed cell for the elastic constants, 6 runs (28 atoms, 12 k-points): from 12 s (2 steps) to 41 s (4 steps) on 16 vCPUs, summing to 2.6 min.", "r²SCAN single point for the elastic constants, 6 runs (28 atoms, 12 k-points): 7 to 8 s each on 4 vCPUs (AMD EPYC), summing to 43 s.", "r²SCAN single point for the elastic constants, 6 runs (28 atoms, 72 k-points): 6 to 15 s each on 16 vCPUs, summing to 60 s.", "Together these used 1.9 vCPU-hours."]}}